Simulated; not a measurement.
{"fragment": "CH3CH2CH2CH2", "formula": "C4H9", "face": "Ir(211)", "about": "Part of a network of reactions for the thermal atomic layer deposition of Ir on itself. The slab was cut from the crystal at rev-vdW-DF2's lattice (a = 3.859 Å), and is 8.5 Å thick, with its lowest 50% of atoms held. It has (111) terraces three atoms wide, between (100) steps. In rev-vdW-DF2's tests of this slab with Cl, CO and an adatom, a finer k-mesh than the energies' moved an energy of adsorption by up to 0.008 eV (0.4%), a wider cell (where the site was the same) by 0.009 eV (0.5%), and more held layers by 0.02 eV (1.2%), where the percentages are of those energies' mean size.", "method": "Plane-wave PAW DFT. rev-vdW-DF2 made the structures and vibrations, from starts that learned potentials proposed, and r²SCAN+rVV10, optB88-vdW and RPBE are single points on those structures. optB88-vdW is close kin to rev-vdW-DF2, so their agreement shows little, and RPBE has no dispersion, so it binds large fragments too weakly. A star marks what is adsorbed. Each fragment is alone in its cell on a clean face, where a film that grows is crowded and rough. Energies are electronic, with no zero-point energy unless they say so. The slab is Ir72, with its lowest 36 atoms held, in a cell of 1.09 nm² by 27.5 Å, with a dipole correction. Its k-mesh is 2×2 shifted for structures and 3×3 shifted for energies, which are extrapolated from a Gaussian smearing of 0.2 eV. Each energy had a search for lower electronic states. rev-vdW-DF2's also tested for a magnet, and the other methods have spin only where it found one. Free molecules and solids were relaxed in rev-vdW-DF2 too, in cells and meshes of their own, and each method has one cutoff for them and the slab. Atoms count as bonded within 1.22 times the sum of their covalent radii plus 0.1 Å, and hollows of different stacking aren't told apart. Wavenumbers are with the slab held still, so by the reduced mass the stretch of a bond to one of its atoms is too low, by up to about half where that atom is much the lighter.", "search": "The learned potential PET-MAD relaxed 112 starts, which were made by docking it at random sites. It then tried 64 changes to the lowest. Another learned potential relaxed 144 more starts. DFT relaxed 5 of the proposed structures.", "known_errors": ["Against 9 binding energies of H, O and small molecules on Ru, Rh and Ir, derived from measurements, the mean absolute error was 0.33 eV (29% of the mean size) in rev-vdW-DF2, 0.49 (43%) in r²SCAN+rVV10, 0.33 (29%) in optB88-vdW and 0.29 (25%) in RPBE. In rev-vdW-DF2, all of them were too strong. RPBE's error is mostly that of NH₃ and two alkanes, which it binds too weakly or not at all. In rev-vdW-DF2, 7 differences between them of over 0.2 eV (0.61 on average) were 25% off, and 100% had the right sign. So rev-vdW-DF2 missed our pass mark (0.2 eV and 25%, with differences under 50% off and 85% right in sign). Trends between faces are barely tested. No measured case had a halogen, a precursor or a large ligand, or was on Mo or a compound.", "A random 75 early fragments were searched again, about three times as hard and from another seed. In rev-vdW-DF2 that found a state over 0.1 eV lower (3% of a mean formation energy) in 6 of them, by at most 0.8 eV. The larger ones among them had had about 50 to 65 starts on PET-MAD, where later ones have 112."], "first_starts_that_became_something_else_on_PET-MAD": {"CH3CH2CHCH2* + H*": 3}, "formation_energy_eV": {"reaction": "4 CH4(g) → CH3CH2CH2CH2* + 3.5 H2(g)", "rev-vdW-DF2": 1.39, "r²SCAN+rVV10": 1.42, "optB88-vdW": 1.39, "RPBE": 2.75, "range": "1.36 eV, 78% of their mean size (0.03 eV without RPBE)", "signs": "agree"}, "in_rev-vdW-DF2": {"bonded": "C to 2 Ir; H to 1 Ir", "bonds_to_the_slab_Å": {"C1–Ir(s)": [2.1, 2.38], "H2–Ir(s)": [1.84]}, "own_bonds_Å": {"C1–H2": 1.21, "C1–C4": 1.53, "C4–C7": 1.53, "C7–C10": 1.53}, "bader_charge_e": -0.12, "bader_charges_e": {"C1": -0.22, "C4": 0.05, "C7": 0.05, "C10": 0.02}, "work_function_eV": {"clean": 5.53, "with_it": 5.02}, "d_band_centre_of_the_bonded_atoms_when_clean_eV": -1.9, "largest_move_of_a_slab_atom_Å": 0.06, "wavenumbers_cm-1": "45 56 74 111 143 221 292 331 432 454 585 739 818 845 940 952 1041 1065 1085 1170 1231 1256 1302 1328 1360 1412 1419 1443 1449 1484 1910 2886 2907 2918 2923 2948 2949 2983 3005", "poses_and_their_eV_above_it_on_the_structures_mesh": [["C to 1 Ir; H to 1 Ir", 0.0], ["C to 2 Ir; H to 1 Ir", 0.0], ["C to 2 Ir; H to 1 Ir", 0.02], ["C to 1 Ir; H to 1 Ir", 0.03], ["C to 1 Ir; H to 1 Ir", 0.06]], "structure_Å": "C1 0.00 0.00 1.78; H2 0.75 -0.95 1.83; H3 -0.78 -0.43 2.44; C4 0.78 1.15 2.42; H5 1.65 1.39 1.78; H6 1.20 0.79 3.38; C7 -0.03 2.42 2.67; H8 0.64 3.16 3.14; H9 -0.33 2.85 1.70; C10 -1.27 2.22 3.54; H11 -2.01 1.57 3.04; H12 -1.02 1.76 4.51; H13 -1.77 3.18 3.74; Ir(s) 1.00 -1.28 0.03; Ir(s) -1.12 0.40 0.04"}, "run_times": ["a search for a fragment's poses with the learned potential PET-MAD (85 atoms): 873 s on 16 vCPUs (Intel Xeon).", "relaxations with a learned potential, and not DFT (85 atoms): 21 s on one shared H100.", "rev-vdW-DF2 relaxation of a slab, 6 runs (72 to 85 atoms): 37 to 417 s each on 16 vCPUs (AMD EPYC, Intel Xeon).", "rev-vdW-DF2 single point on a slab, with a search for lower electronic states, 4 runs (72 to 85 atoms): 43 to 1,235 s each on 16 vCPUs (AMD EPYC, Intel Xeon).", "r²SCAN+rVV10 single point on a slab, with a search for lower electronic states, 2 runs (72 to 85 atoms): 255 to 302 s each on 16 vCPUs (AMD EPYC).", "optB88-vdW single point on a slab, with a search for lower electronic states, 2 runs (72 to 85 atoms): 76 to 111 s each on 16 vCPUs (AMD EPYC).", "RPBE single point on a slab, with a search for lower electronic states, 2 runs (72 to 85 atoms): 53 to 67 s each on 16 vCPUs (AMD EPYC, Intel Xeon).", "rev-vdW-DF2 force constants of an adsorbate by finite differences in the DFT code, 3 runs (85 atoms): 421 to 641 s each on 16 vCPUs (AMD EPYC, Intel Xeon)."]}